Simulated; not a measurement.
{"film": "amorphous In–Zn oxide (In:Zn = 2:1)", "defect": "one H in an oxygen vacancy", "series": "Single H atoms in oxygen vacancies in amorphous In–Zn oxide (In:Zn = 2:1), from site to site", "method": "Plane-wave PAW DFT in our DFT code, at the one k-point (¼, ¼, ¼) and at the film's own fixed lattice. r²SCAN found the structures, with the middle of a smooth cutoff at 330 eV in the searches and then at 540 eV. HSE06, DD-PBE0 and HISS are single points at those structures, at 510 eV. DD-PBE0 has 1/ε∞ = 0.246 of exact exchange, by the film's calculated ε∞, and HISS is a double range-separated hybrid. An even number of electrons was relaxed without spin, and then tested for a lower magnetic state in r²SCAN, but in the hybrids only at saddles with a narrow gap. \"HSE06, relaxed\" is no single point, but has each structure converged again in HSE06. At each charge DFT relaxed starting structures about the site, and for a full shell that stayed there a learned potential proposed more. The lowest form at the site was taken, which needn't be the lowest in the cell. Where hops were searched, it then settled, step by step, into any lower minimum that it reaches with its electrons kept, either over less than 0.2 eV or, if that minimum is no hop away, by a way no higher than its lowest hop. Values are for the settled form unless they say otherwise. Only forms with the H on metal were searched, and a hydroxyl beside trapped electrons may lie lower. Further electrons count as the defect's if a metal within 4.2 Å of the H has a good share of them, so their trap may be a new bond beside it. Some starts at −1 moved metals or an O by 1 to 3 Å to make room for one, and how fast such a form arises is unknown. The learned potential followed up only the first round of those starts, and only where that gave a new or lower form. A formation energy has the Fermi level at the conduction edge, counts O from ½O₂ and H from ½H₂ at rest, and has Kumagai and Oba's correction for a charge's images. A level (q/q′) is the Fermi level at which those charges tie. Levels are counted from the same method's conduction edge in the perfect cell, with its atoms at rest, so a negative one is in the gap and a positive one in the band. That edge is at Γ, from a 2×2×2 mesh. Electrons that spread over more than a quarter of the atoms are the band's, and give no value. Atoms' shares and charges, lengths and harmonic wavenumbers are r²SCAN's. A free energy adds the ideal gas and three modes for each atom that comes or goes, and no other change in the film's vibrations or edges. To see whether the glass itself had relaxed, each full shell's form was undone, with any missing O put back in the best of up to 25 holes. A form one hop away wasn't, and may include such a gain. It's the end of one of the lowest few hops, and others may end lower. In, Ga and Zn count as bonded to O within 2.65, 2.35 and 2.5 Å, and to H within 2.45, 2.2 and 2.25. A bond to O is broken or made if it passes that by 0.15 Å on both sides. Coordinates are in Å from the O, the vacant site, the H or the middle of two H.", "film's_making": "The film is modelled by 8 cubic, periodic and stoichiometric cells of 168 atoms, with no surface and no hydrogen of their own. A learned potential cooled each from a melt, at 30 K/ps from 1,900 to 700 K, at no pressure. Most compositions were cooled more slowly, but those like this one then tend to crystallise. r²SCAN relaxed the cells to zero pressure, though a cube keeps a shear stress of about 1 GPa, and aged them: it put a vacancy (neutral, and +2) or a proton at each O, or a hydride beside each metal atom, relaxed, undid that and relaxed again, and kept any form that was over 0.04 eV lower with no O–O or metal–metal bond. A wider search can still find lower ones. A sputtered or ALD film isn't made so, and its structure may differ.", "known_errors": "At 34 sites r²SCAN's search was repeated with twice the effort and another seed. Of their 60 forms, 49 kept their energy within 0.05 eV. Seven came out lower, by up to 0.4 eV (about 30% of r²SCAN's gap), and four higher, by up to 0.75. Forms in five compositions were relaxed again in cells eight times as large, in r²SCAN at the lower cutoff and with no new search. Some bare vacancies then gave their electrons to the band, and fell by 0.4 to 1.5 eV (30% of r²SCAN's gap or more), so the small cell can hold forms that a film wouldn't. They were all three neutral ones whose filled level lay within 0.3 eV of the conduction edge, three of 13 from there to 0.7, and seven of nine at +1 within 0.6, but none of 13 deeper forms. With electrons kept at the defect, 39 levels moved by 0.05 eV (root mean square; 4% of that gap), and 81 formation energies by 0.06, but 20 others, in which more than five atoms move over 0.5 Å, by 0.18 (15%). At the same structures, 16 r²SCAN levels differed in VASP by 0.04 eV, and 40 formation energies by 0.07 (root mean squares; 3 and 5% of the gap). From each method's conduction edge, 29 levels lay on average 0.57 eV higher in r²SCAN than in the RPA with G₀W₀'s edge, and 0.40 higher in HSE06 (19 and 14% of G₀W₀'s gap). DD-PBE0's and HISS's differed from the RPA's by 2 and 5% of it (root mean squares), though their gaps are 17% wider. Those tests were made before starts that rearrange the film were added at −1. With about twice the starts, that form's energy then stayed within 0.05 eV at 11 of 16 sites, fell at two, by up to 0.7 eV (about half of r²SCAN's gap), and rose at three, by up to 0.5. In cells eight times as large, 20 forms with two electrons trapped beside one H were relaxed again too. Five of the nine whose filled level lay over r²SCAN's conduction edge or within 0.3 eV of it gave them to the band, but none of 11 deeper ones. With their electrons kept, their levels moved by 0.05 eV (root mean square; 3% of r²SCAN's gap). ", "lab_check": "We found no measured thermodynamic level or formation energy of this defect in an amorphous film, so those and their trends with composition are unchecked. In crystalline ZnO, r²SCAN makes H on an O site a shallow donor, as is observed. Five of hydrogen's harmonic wavenumbers in crystalline ZnO and In₂O₃ were 5.3% from measured ones in r²SCAN (root mean square, with the stretches' anharmonicity taken out), which just misses our bar of 5%. This defect's two were 8% low and 5% high. HSE06's gap of amorphous InGaZnO₄ is 21% under measured ones, and DD-PBE0's and HISS's are 8 to 9% over.", "cell": {"atoms": "In48 Zn24 O96", "side_Å": 13.0, "film's_density_g/cm³": 6.48}, "site": "cell 2, site 156 (In3Zn), an O that was chosen at random, apart from its cell's others", "that_O_in_the_perfect_film": {"its_metals_(and_how_many_O_each_has)": "Zn at 2.09 Å (4 O), In at 2.15 Å (6 O), In at 2.17 Å (5 O), In at 2.21 Å (6 O)", "Bader_charge_e": -1.28, "electron's_potential_energy_over_the_mean_at_O_eV": -0.01, "atoms_within_3.5_Å_xyz": "O 0.00 0.00 0.00; Zn -1.69 1.05 -0.66; In 0.41 -1.24 -1.71; In -0.97 -0.34 1.91; In 1.32 1.76 -0.19; O -0.43 2.36 -1.24; O -2.10 1.42 1.31; O -1.34 -2.31 1.25; O 1.37 0.57 -2.57; O -1.78 -1.32 -2.05; O 2.01 1.27 1.93; O 2.47 -1.68 -1.29; Zn 1.77 -0.44 2.70; O 1.66 -2.30 1.69; Zn 0.21 -3.26 0.72"}, "cell's_gap_eV": {"r²SCAN": 0.71, "HSE06": 1.81, "DD-PBE0": 2.46, "HISS": 2.69, "HSE06, relaxed": 1.94}, "calculated_static_permittivity_in_the_correction": 14.2, "charges": [{"charge": "+1", "starting_structures": "28", "hydrogen_is": "H on metal", "hydrogen": [{"nearest_O_Å": 2.588, "its_metals": "Zn at 1.76 Å (3 O), In at 1.84 Å (5 O)", "Bader_charge_e": -0.42}], "from_the_chosen_site_Å": 0.84, "film's_change": {"furthest_move": "O by 1.36 Å", "move_over_0.5_Å": "6 O, 1 Zn and 2 In", "bonds_broken": "5 In–O and 1 Zn–O", "bonds_made": "4 In–O and 3 Zn–O"}, "atoms_within_3.5_Å_xyz": "H 0.00 0.00 0.00; Zn -1.23 1.25 -0.05; In 0.97 -1.01 -1.19; O 0.11 2.52 -0.57; O -1.40 -1.48 -1.61; O 1.78 0.64 1.87; O -0.46 -1.87 1.86; In -0.08 0.03 2.69; In 1.94 2.04 0.31; O -1.38 1.61 1.91; O 1.95 0.86 -1.94; O 0.83 -3.09 -0.81; Zn 0.50 2.12 -2.51; O -2.86 1.35 -1.02; Zn 0.88 -3.03 1.20; O 3.07 -1.39 -0.77", "H's_wavenumbers_cm⁻¹": [1496, 844, 702], "formation_energy_eV": {"r²SCAN": 2.49, "HSE06": 2.43, "DD-PBE0": 2.72, "HISS": 3.05, "HSE06, relaxed": 2.52}, "of_which_the_images'_correction_in_r²SCAN_eV": 0.04, "to_add_for_a_free_energy_eV": {"note": "Those two gases can't be in equilibrium together. In H₂, water sets a far lower potential for O, which wasn't calculated."}}, {"charge": "0", "starting_structures": "4, of which 4 gave electrons to the conduction band", "no_form": "r²SCAN found none here, and the hybrids weren't tried."}, {"charge": "−1", "starting_structures": "115, of which 92 gave electrons to the conduction band and 3 trapped their charge elsewhere in the film", "hydrogen_is": "H on metal", "hydrogen": [{"nearest_O_Å": 2.568, "its_metals": "In at 1.77 Å (5 O), In at 2.44 Å (6 O)", "Bader_charge_e": -0.44}], "trapped_electrons": {"of_the_highest_filled_level": "Zn with 2 O has 19% (and gains 0.51 e), In with 4 O has 15% (and gains 0.53 e)", "closest_of_those_metals": "Zn–In at 2.60 Å, against 3.01 in the perfect film"}, "from_the_chosen_site_Å": 0.51, "film's_change": {"furthest_move": "O by 1.73 Å", "move_over_0.5_Å": "3 O, 2 In and 1 Zn", "bonds_broken": "2 In–O and 2 Zn–O", "bonds_made": "3 In–O and 1 Zn–O"}, "atoms_within_3.5_Å_xyz": "H 0.00 0.00 0.00; In 0.20 -0.92 -1.49; In 1.11 2.17 -0.10; Zn -2.14 1.40 -0.16; O 1.39 1.21 1.79; In -1.60 0.38 2.17; O 1.17 0.99 -2.29; O -0.78 2.52 -0.95; O -1.47 -1.76 1.63; O 2.30 -1.38 -1.11; O -2.06 -0.98 -1.86; Zn 1.25 -0.45 2.73; Zn -0.15 -2.92 0.95; O 1.46 -2.19 1.86; O -0.18 -3.03 -1.13", "H's_wavenumbers_cm⁻¹": [1641, 638, 547], "trapped_electrons'_Kohn–Sham_level_eV": {"r²SCAN": 0.28, "HSE06": -0.2, "DD-PBE0": -0.82, "HISS": -0.66, "HSE06, relaxed": -0.3}, "formation_energy_eV": {"r²SCAN": 5.53, "HSE06": 5.2, "DD-PBE0": 4.93, "HISS": 5.24, "HSE06, relaxed": 5.24}, "of_which_the_images'_correction_in_r²SCAN_eV": 0.08, "to_add_for_a_free_energy_eV": {"note": "Those two gases can't be in equilibrium together. In H₂, water sets a far lower potential for O, which wasn't calculated."}}], "level_(+1/−1)_from_the_conduction_edge_eV": {"r²SCAN": 1.52, "HSE06": 1.39, "DD-PBE0": 1.1, "HISS": 1.09, "HSE06, relaxed": 1.36}, "stable_charge_at_the_conduction_edge,_before_any_hop": {"r²SCAN": "+1", "HSE06": "+1", "DD-PBE0": "+1", "HISS": "+1", "HSE06, relaxed": "+1"}, "those_methods_agree_on_it": true, "formation_energy_of_this_site's_vacancy_with_no_H,_before_any_settling_elsewhere,_by_charge_eV": {"+2": {"r²SCAN": 2.82, "HSE06": 2.99, "DD-PBE0": 3.57, "HISS": 4.12, "HSE06, relaxed": 3.1}}, "energy_of_filling_it_from_H₂,_for_each_H,_with_electrons_at_the_conduction_edge_eV": {"from charge +2 to +1": {"r²SCAN": -0.32, "HSE06": -0.56, "DD-PBE0": -0.85, "HISS": -1.07, "HSE06, relaxed": -0.58}}, "notes": ["At charge −1, in r²SCAN, HSE06 and relaxed HSE06, the highest filled level lies over the conduction edge or within 0.3 eV of it, so in a larger cell the band may take its electrons.", "At charge −1, a start whose charge was trapped further off, and so doesn't count as this defect's, lay 0.5 eV lower in the search.", "HSE06's relaxation of the perfect film moved an atom by 0.8 Å, so its formation energies may include a change of the film's own."], "note_on_the_runs": "A run of rough relaxations has up to four, with the time of all and the steps of the longest.", "run_times": ["rough r²SCAN relaxations of a search, in our DFT code, 58 runs (168 atoms): 47 to 1,870 s each on 4 vCPUs (AMD EPYC, AMD EPYC 9755, Intel Xeon).", "relaxations with a learned potential, and not DFT, 2 runs (168 atoms): 5 to 9 s each on one shared H100.", "rough r²SCAN relaxations of a search, in our DFT code, 8 runs (168 atoms): 43 to 587 s each on 8 vCPUs (AMD EPYC).", "r²SCAN relaxation and single point, in our DFT code, 5 runs (168 atoms): 164 to 334 s each on 8 vCPUs (AMD EPYC, AMD EPYC 9755).", "single points in HSE06, DD-PBE0, HISS, with the search for lower states, in our DFT code, 2 runs (168 atoms): 47 to 62 s each on one H100.", "HSE06 relaxation and single point, in our DFT code, 2 runs (168 atoms): 28 to 35 s each on one H100.", "single points in HSE06, DD-PBE0, HISS, with the search for lower states, in our DFT code, 2 runs (168 atoms): 38 to 50 s each on one H200.", "HSE06 relaxation and single point, in our DFT code, 2 runs (168 atoms): 26 s each on one H200.", "r²SCAN force constants by finite differences, in our DFT code, 3 runs (168 atoms): 171 to 313 s each on 8 vCPUs (AMD EPYC, AMD EPYC 9755).", "the molecule O₂ in each method, in our DFT code (2 atoms): 246 s on 8 vCPUs (AMD EPYC).", "the molecule H₂ in each method, in our DFT code (2 atoms): 141 s on 8 vCPUs (AMD EPYC).", "single points in r²SCAN, HSE06, DD-PBE0, HISS, with the search for lower states, in our DFT code (168 atoms): 145 s on one H200.", "single points in HSE06, with the search for lower states, in our DFT code (168 atoms): 40 s on one H200."]}